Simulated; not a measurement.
{"property": "capture of carriers at a defect's level", "host": "bixbyite In₂O₃", "formula": "In2O3", "space_group": "Ia-3", "defect": "Hf on a site of In next to Mg on a site of In", "symbol": "Hf_In–Mg_In", "level": "(+1/0)", "lies_on": "site 1 of In's 2 kinds (6 O at a mean 2.18 Å in the crystal) and site 2 of In's 2 kinds (6 O at a mean 2.19 Å in the crystal)", "series": ["Capture at the levels of Hf_In–Mg_In in bixbyite In₂O₃", "Capture at the (+1/0) level of Hf_In in bixbyite In₂O₃, alone and with a neighbouring defect", "Capture at the (+1/0) level of Mg_In in bixbyite In₂O₃, alone and with a neighbouring defect"], "method": "Every value is calculated by DFT, and not measured, in our plane-wave PAW DFT code. Each is under its method's name: the screened hybrid HSE06; DD-r²SCAN, which is r²SCAN with a share of 1/ε∞ = 0.232 of unscreened exact exchange; the middle-range hybrid HISS; or plain r²SCAN, whose gap is too narrow. The cell has 160 sites, on r²SCAN's lattice, with one mean-value k-point and smooth cutoffs centred on 510 eV (HSE06 and HISS) and 540 eV (DD-r²SCAN and r²SCAN). Each charge's start came from a search of many sites, shapes and spins in r²SCAN and HSE06, on an earlier build. HSE06 relaxed those starts. To find two states that a downhill path joins, one charge's structure is then given the other charge and relaxed. Each method relaxed both states at those spins, and followed each along the line through the minima, with closed shells kept unpolarised. Lower electronic states were searched for at both minima's structures, and not at the other points. The points take a looser SCF tolerance than the default, which moved a test's energy by under 0.2 meV. Where the carrier leaves its orbital on the defect, the difference of the two curves is extended as a straight line. Levels have Kumagai and Oba's correction (Phys. Rev. B 89, 195205), and count from that method's own band edges. The ions beyond the cell are added, as a second vibration that a point charge displaces, to the relaxation energies, Huang–Rhys factors, light, barriers and cross-sections. Cross-sections follow Alkauskas, Yan and Van de Walle (Phys. Rev. B 90, 075202), on each method's anharmonic curves. All take HSE06's electron–phonon coupling with the bands within 26 meV of the edge, uncorrected for the cell's charge, and a point charge's Sommerfeld factor at HSE06's harmonic mean mass. That analysis is by our own code. There is no spin–orbit coupling, dispersion term, vibrational entropy or narrowing of the gap by vibrations.", "lab_check": {"result": "This kind missed most of the marks that were set before it was compared with measurements. Only its levels passed. The figures are HSE06's, mostly for Si, Ge and GaN, and no gate oxide or silicon nitride was checked.", "levels": "Passed in HSE06 and DD-r²SCAN, and missed in the other two. 55 of 57 were found, and missed by 0.13 eV on average (10% of the gap), and by up to 0.67. DD-r²SCAN's missed by 0.13, HISS's by 0.18 and r²SCAN's by 0.28. Differences within a host missed by 0.14 eV, which is 90% of their mean size, though those over 0.2 eV had the right sign in 93% of pairs. The only three in oxides (Ga₂O₃ and ZnO) were all about 0.4 eV too shallow (34 to 71% of their depth). HSE06's gaps of GaN and AlN are 8% too narrow, and the other hybrids' 5 to 16% too wide. Oxides' gaps may be further off.", "relaxation_energies": "Missed. 20 were too large by 0.17 eV on average (53% of the measured mean), as an offset and not a factor, and the other hybrids' were larger still. In GaN about 0.07 eV of that comes from how the measured ones are defined. Changes within a host were good to 28%, and those over 0.1 eV had the right sign in 96% of pairs. Ten phonon energies were 37% too low, largely as they leave out the ions beyond the cell.", "light": "Missed. All 16 energies were too low, by 0.45 eV on average (17%; DD-r²SCAN's missed by 12% and HISS's by 11%) and by up to 1.3 in ZnO, though changes over 0.2 eV within a host all had the right sign. Ten widths in GaN were within 11% on average, but their order was unreliable.", "cross_sections": "Missed badly. 30 of 44 got a value. The 16 that release under three times their relaxation energy were off by a median factor of 10, and by up to 10⁵. The other 14 were off by a median factor of about 6,000, and by up to 10¹⁰ or more, nearly all too low, as were all 7 at attractive centres.", "barriers": "Missed. The cross-sections' own had a value for only 11, which missed by 0.02 eV on average, or as much as their size. Of the 16 classical barriers on the curves, 8 were under 0.1 eV, and the rest were 0.12 to 2.3 eV. So a high barrier or a small cross-section here doesn't show that the real capture is slow."}, "known_error": "A random sample, of 69 levels of 25 defects, was repeated in HSE06 in a cell about twice as large, at one k-point. In gaps over 2 eV the levels moved by 0.3% of the gap on average, the relaxation energies by 1.5% of their mean and the barriers by 5% of theirs. In narrower gaps those were 1.3%, 7% and 27%, the last mostly in a few cases. Cross-sections typically moved under twofold, but at worst by over 10⁵ (in Ge). By the later, fuller set of those repeats, about one in nine distances between the minima, and one in seven Huang–Rhys factors, moved by 10% or more. Searching 26 crossings in all coordinates changed their barriers by about 20% of their mean, and lowered 5 by over 0.1 eV. In a small cell, VASP's HSE06 repeated 172 sums of the two relaxation energies to 0.3% of their mean in the wider gaps, and to 0.5% in the narrower. In one more it ended in another electronic state, and was 55% higher. A barrier that rests on an extended curve is rough. Searching 61 defects again, with three times the random moves, found a lower state at 7 of their 183 stable charges (4%).", "definitions": "Q is the mass-weighted distance along the straight line from the higher charge's minimum (x = 0) to the lower's (x = 1). A charge's relaxation energy is its energy at the other's structure above its own minimum. Its phonon energy is from the cell's curvature along Q about that minimum, and its Huang–Rhys factor counts the phonons in its relaxation. A barrier on the curves is the least classical energy at which the two states meet, with the carrier at its band's edge. Tunnelling or a crossing off the line can make a real activation energy far lower, and a repulsive centre's field adds to it. Marcus's is (released − λ)²/4λ, for the mean relaxation energy λ, where the two are within twofold. A capture is inverted if it releases more than the final charge's relaxation energy. Light's energies are vertical ones, between the level and that band's edge. They're given where they lie in the gap and both charges keep the carrier on the defect, and don't show that it glows. A width is at half height, for a Gaussian. It takes one vibration along the line for all those in the cell, and so is narrower than they would give wherever soft and stiff ones both take part. A cross-section is for direct capture by many phonons alone, into one final structure, and is the coefficient over √(3kT/m), with the density-of-states mass. It leaves out capture through excited or hydrogen-like states, other vibrations, Auger capture and light, so a real one can be far larger. The carrier is taken to be in its band, though many oxides trap holes by themselves. A host's atom between the sites, with an empty site beside it, has sometimes just swung aside by about 1 Å, with its bonds whole. A small v is a vacancy.", "notes_with_values_in_HSE06_unless_they_name_another_method": ["In this host HSE06 traps a hole with no defect, about 0.12 eV from its band's edge. So a defect binds one only by as much as its level is deeper than that.", "Some of these results are doubtful; see the notes after them."], "band_gap_eV": {"HSE06": 2.6, "DD-r²SCAN": 3.52, "HISS": 3.55, "r²SCAN": 1.67}, "level_above_valence_band_eV": {"HSE06": 0.41, "DD-r²SCAN": 0.94, "HISS": 0.9, "r²SCAN": -0.06}, "distance_between_the_minima_u½Å": {"HSE06": 2.98, "DD-r²SCAN": 3.21, "HISS": 3.38, "r²SCAN": 0.53}, "longest_move_of_an_atom_Å": {"HSE06": 0.25, "DD-r²SCAN": 0.27, "HISS": 0.28, "r²SCAN": 0.03}, "part_of_each_relaxation_energy_from_ions_beyond_the_cell_eV": 0.22, "states": [{"charge": 1, "net_spin_μB": 1, "structure_in_HSE06": "One Hf lies on a 6-fold site of In, with 6 O at 2.05 to 2.18 Å. One Mg lies on a 6-fold site of In, with 6 O at 2.12 to 2.20 Å. Those two atoms are 3.25 Å apart.", "relaxation_is_a_rough_one_from_an_extended_curve_in": "HSE06, DD-r²SCAN and HISS", "relaxation_energy_eV": {"HSE06": 0.75, "DD-r²SCAN": 1.0, "HISS": 1.2, "r²SCAN": 0.24}, "phonon_energy_meV": {"HSE06": 25, "DD-r²SCAN": 27, "HISS": 28, "r²SCAN": 23}, "Huang_Rhys_factor": {"HSE06": 24.0, "DD-r²SCAN": 32.0, "HISS": 39.0, "r²SCAN": 4.0}}, {"charge": 0, "net_spin_μB": 0, "structure_in_HSE06": "One Hf lies on a 6-fold site of In, with 6 O at 2.05 to 2.18 Å. One Mg lies on a 6-fold site of In, with 6 O at 2.12 to 2.26 Å. Those two atoms are 3.33 Å apart.", "relaxation_energy_eV": {"HSE06": 1.26, "DD-r²SCAN": 1.4, "HISS": 1.51, "r²SCAN": 0.27}, "phonon_energy_meV": {"HSE06": 35, "DD-r²SCAN": 35, "HISS": 35, "r²SCAN": 36}, "Huang_Rhys_factor": {"HSE06": 33.0, "DD-r²SCAN": 37.0, "HISS": 40.0, "r²SCAN": 4.4}}], "electron_capture": {"reaction": "Hf_In–Mg_In(+1) + e⁻ → Hf_In–Mg_In(0)", "centre": "attractive", "energy_released_eV": {"HSE06": 2.19, "DD-r²SCAN": 2.58, "HISS": 2.65, "r²SCAN": 1.73}, "barrier_rests_on_an_extended_curve_in": "r²SCAN", "Marcus's_barrier_eV": {"HSE06": 0.35, "DD-r²SCAN": 0.4, "HISS": 0.31, "r²SCAN": 2.14}, "emitted_light_eV": {"HSE06": 0.93, "DD-r²SCAN": 1.18, "HISS": 1.14, "r²SCAN": 1.46}, "its_width_at_0_K_eV": {"HSE06": 0.52, "DD-r²SCAN": 0.53, "HISS": 0.54, "r²SCAN": 0.32}, "doubts_on_the_cross_section": "An attractive centre often captures much faster through its hydrogen-like states.", "direct_multiphonon_cross_section_at_300_K_cm²": {"HSE06": 4e-17, "DD-r²SCAN": 3.7e-18, "HISS": 5.9e-18, "r²SCAN": "under 1e-24"}, "its_range_among_the_hybrids_in_decades": 1.0, "in_HSE06": {"coupling_eV_per_u½Å": 0.021, "coupling_taken_at": "Hf_In–Mg_In(+1)", "Sommerfeld_factor_at_300_K": 7.3, "coefficient_at_300_K_cm³_per_s": 1e-09, "cross_section_cm²": {"150 K": 1.2e-17, "450 K": 8.5e-17}, "its_activation_energy_near_300_K_eV": 0.05}}, "hole_capture": {"reaction": "Hf_In–Mg_In(0) + h⁺ → Hf_In–Mg_In(+1)", "centre": "neutral", "energy_released_eV": {"HSE06": 0.41, "DD-r²SCAN": 0.94, "HISS": 0.9, "r²SCAN": -0.06}, "barrier_rests_on_an_extended_curve_in": "HSE06, DD-r²SCAN and HISS", "barrier_on_the_curves_eV": {"HSE06": 0.06, "DD-r²SCAN": 0.0, "HISS": 0.03, "r²SCAN": 0.09}, "Marcus's_barrier_eV": {"HSE06": 0.09, "DD-r²SCAN": 0.01, "HISS": 0.04, "r²SCAN": 0.09}, "absorbed_light_that_frees_the_carrier_eV": {"HSE06": 1.67, "DD-r²SCAN": 2.34, "HISS": 2.41, "r²SCAN": 0.21}, "direct_multiphonon_cross_section_at_300_K_cm²": {"HSE06": 7e-16, "DD-r²SCAN": 5.1e-15, "HISS": 2e-15, "r²SCAN": 8.4e-18}, "its_range_among_the_hybrids_in_decades": 0.9, "in_HSE06": {"coupling_eV_per_u½Å": 0.0085, "coupling_taken_at": "Hf_In–Mg_In(+1)", "Sommerfeld_factor_at_300_K": 1.0, "coefficient_at_300_K_cm³_per_s": 3.7e-09, "cross_section_cm²": {"150 K": 6e-16, "450 K": 7.7e-16}, "its_activation_energy_near_300_K_eV": 0.01}}, "agreement_between_methods": {"the_level_lies": {"in the gap's lower half": "HSE06, DD-r²SCAN and HISS", "outside the gap": "r²SCAN"}, "the_lower_barrier_on_the_curves_is": {"the hole's": "HSE06, DD-r²SCAN, HISS and r²SCAN"}, "the_electron's_capture_is": {"inverted": "HSE06, DD-r²SCAN, HISS and r²SCAN"}, "the_hole's_capture_is": {"not inverted": "HSE06, DD-r²SCAN, HISS and r²SCAN"}, "range_of_λ_among_the_hybrids_as_percent_of_its_mean": 30}, "atoms_in_HSE06": {"orbital_that_takes_the_carrier": "By Löwdin's projections at x = 0.5 and one k-point, which can make like atoms differ, it has 55% on O10 (mostly p), 12% on O11 (mostly p) and 8% on O6 (mostly p), and 6% on the half of the atoms that is furthest from the defect.", "bonds_and_near_distances_that_change_most_Å_from_+1_to_0": ["In2–O10 2.578 → 2.201", "In1–O10 2.293 → 2.176", "O5–Mg1 2.116 → 2.212", "O11–In4 2.318 → 2.226", "In3–O10 2.188 → 2.113", "In2–O12 2.093 → 2.166"], "columns": "atom | place at x = 0, in Å from the defect's middle | move to x = 1, in Å | moments at x = 0 and 1, in μB | Bader charges likewise", "nearest_atoms": ["Hf1 | 1.07 0.03 -1.23 | -0.01 0.00 0.02 | 0.00 0.00 | 2.75 2.74", "Mg1 | -1.07 -0.03 1.23 | -0.05 0.04 0.08 | 0.00 0.00 | 1.76 1.76", "O1 | 0.39 1.30 0.23 | 0.01 0.01 0.01 | 0.00 0.00 | -1.39 -1.39", "O2 | 2.61 -0.88 -0.19 | 0.00 0.00 0.00 | 0.00 0.00 | -1.36 -1.36", "O3 | 2.60 0.95 -2.33 | -0.01 0.00 0.00 | 0.00 0.00 | -1.36 -1.36", "O4 | 0.39 -1.25 -2.77 | 0.00 0.00 0.00 | 0.00 0.00 | -1.35 -1.36", "O5 | -0.10 -1.36 -0.10 | 0.00 0.00 0.00 | 0.00 0.00 | -1.41 -1.40", "O6 | -2.49 -1.21 2.25 | -0.01 -0.11 -0.02 | 0.05 0.00 | -1.34 -1.37", "O7 | 0.24 -0.92 2.67 | 0.00 -0.01 0.01 | 0.00 0.00 | -1.36 -1.37", "O8 | -2.42 0.99 -0.13 | 0.02 -0.01 0.01 | 0.00 0.00 | -1.36 -1.37", "O9 | -0.10 1.42 -2.44 | -0.01 0.00 0.01 | 0.00 0.00 | -1.35 -1.36", "O10 | -1.88 1.57 2.49 | -0.16 -0.14 0.13 | 0.74 0.00 | -0.90 -1.37", "In1 | -3.66 2.23 1.21 | 0.06 -0.04 0.10 | 0.00 0.00 | 1.97 1.97", "In2 | -3.33 -0.07 3.85 | 0.07 0.08 -0.07 | 0.01 0.00 | 1.94 1.97", "O11 | -0.17 3.60 2.60 | 0.06 0.07 0.01 | 0.11 0.00 | -1.27 -1.31", "In3 | -1.06 2.59 4.25 | -0.04 -0.04 -0.10 | 0.00 0.00 | 1.97 1.97", "O12 | -4.86 -0.97 4.96 | 0.04 0.03 -0.02 | 0.00 0.00 | -1.32 -1.31", "In4 | 1.10 5.11 3.83 | 0.00 0.00 0.00 | 0.00 0.00 | 1.97 1.97"]}, "curves_in_HSE06": {"columns": "x | Q in u½Å | the cell's energy in eV above its own minimum, of Hf_In–Mg_In(+1) | of Hf_In–Mg_In(0). Brackets mark a point that the curve leaves out, as one charge's electrons are changing their state there or before it, and a dash one that wasn't obtained.", "points": ["-1.82 | -5.44 | 2.603 | (6.201)", "-1.35 | -4.03 | 1.404 | (4.717)", "-0.90 | -2.68 | 0.609 | 3.309", "-0.47 | -1.40 | 0.161 | 2.097", "0.00 | 0.00 | 0.000 | 1.039", "0.25 | 0.75 | 0.041 | 0.608", "0.50 | 1.49 | 0.152 | 0.283", "0.75 | 2.24 | 0.302 | 0.074", "1.00 | 2.98 | (0.422) | 0.000", "1.35 | 4.02 | (0.608) | 0.168", "1.65 | 4.91 | (1.073) | 0.638", "1.92 | 5.73 | – | 1.448", "2.18 | 6.51 | – | 2.661"]}, "host_crystal": {"primitive_cell_Å": ["5.0785 5.0785 5.0785", "5.0785 -5.0785 -5.0785", "-5.0785 5.0785 -5.0785"], "supercell_matrix": [[-1, 1, 0], [-1, -1, -2], [-1, -2, -1]], "nearest_image_Å": 14.4, "means_over_directions_in_r²SCAN": {"optical_permittivity": 4.31, "static_permittivity": 10.5, "mean_longitudinal_optical_phonon_meV": 70}, "masses_of_one_band_and_valley_in_HSE06": {"electron": {"density_of_states": 0.22, "harmonic_mean": 0.22}, "hole": {"density_of_states": 5.0, "harmonic_mean": 4.4}}}, "notes_on_the_results": {"notes_with_values_in_HSE06_unless_they_name_another_method": ["In r²SCAN the level lies outside the gap, so one of the two charges would give up its carrier to a band.", "In r²SCAN the carrier's orbital reaches across much of the cell, so its values may depend on the cell's size.", "With no defect, this host traps two holes in HSE06 as an O–O bond, and this level is little deeper than that, if at all. "]}, "run_times": ["HSE06 relaxation and search for lower electronic states in our DFT code, 3 runs (160 atoms): 26 to 37 s each on one H100.", "HSE06 in our DFT code: both charges' relaxations, the points of both curves, and the searches for lower electronic states (160 atoms): 243 s on one H100.", "HSE06 relaxation of the perfect supercell, and band edges in the primitive cell, in our DFT code (160 atoms): 18 s on one H200.", "HSE06 electron–phonon couplings with the band edges in our DFT code (160 atoms): 252 s on one H100.", "DD-r²SCAN in our DFT code: both charges' relaxations, the points of both curves, and the searches for lower electronic states (160 atoms): 335 s on one H100.", "DD-r²SCAN relaxation of the perfect supercell, and band edges in the primitive cell, in our DFT code (160 atoms): 17 s on one H100.", "HISS in our DFT code: both charges' relaxations, the points of both curves, and the searches for lower electronic states (160 atoms): 427 s on one H100.", "HISS relaxation of the perfect supercell, and band edges in the primitive cell, in our DFT code (160 atoms): 38 s on one H200.", "r²SCAN in our DFT code: both charges' relaxations, the points of both curves, and the searches for lower electronic states (160 atoms): 1,039 s on 32 vCPUs (Intel Xeon 6975P-C).", "r²SCAN relaxation of the perfect supercell, and band edges in the primitive cell, in our DFT code (160 atoms): 28 s on 32 vCPUs (AMD EPYC)."]}